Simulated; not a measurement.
{"formula": "Cs8Au3I4", "space_group": "C2/m", "property": "relaxed structure and formation energy", "method": {"name": "r²SCAN+rVV10", "program": "our DFT code"}, "notes": ["A learned potential took the relaxation's first steps, and DFT finished it. No distortion of lower symmetry was looked for, except any that an order of spins or orbitals brings, so the crystal may be unstable against one.", "The values with spin–orbit coupling rest on a further run, with no atom moved and the spins started along c. All the others leave it out. In our tests on six compounds, our DFT code and VASP differed by 0.01 eV per atom on average in the coupling's effect on the formation energy.", "In our tests the cohesive energies of 22 transition metals missed by 0.4 eV per atom on average, and a compound carries its elements' errors in proportion.", "A label such as Cs1 counts that element's sites, in the structure's order.", "The formation energy is relative to bcc Cs, fcc Au and solid I₂.", "Our list of phases has no other structure of this formula, so none was compared.", "Its gap is called direct or indirect in the zone of the magnetic cell, which is twice as large as the crystal's primitive cell and folds its bands.", "r²SCAN+rVV10 can choose the wrong magnetic order, or give one to a crystal that really has none."], "caution": "Some of these results are doubtful; see the notes after them.", "structure": {"cell": {"a": 14.95, "b": 14.935, "c": 10.498, "beta": 134.66}, "sites": [["Cs", "4g", 0, 0.243, 0], ["Cs", "4h", 0, 0.2459, 0.5], ["Cs", "4i", 0.2414, 0, 0.489], ["Cs", "4i", 0.2391, 0, 0.991], ["Au", "2a", 0, 0, 0], ["Au", "4f", 0.25, 0.25, 0.5], ["I", "2b", 0, 0.5, 0], ["I", "2d", 0, 0.5, 0.5], ["I", "4e", 0.25, 0.25, 0]], "relaxed_in": "r²SCAN+rVV10", "before_relaxation": {"source": "a calculated one from the Alexandria database", "space_group": "C2/m", "cell": {"a": 15.362, "b": 15.353, "c": 10.834, "beta": 134.83}, "sites": [["Cs", "4g", 0, 0.2445, 0], ["Cs", "4h", 0, 0.2489, 0.5], ["Cs", "4i", 0.2445, 0, 0.4917], ["Cs", "4i", 0.2447, 0, 0.9981], ["Au", "2a", 0, 0, 0], ["Au", "4f", 0.25, 0.25, 0.5], ["I", "2b", 0, 0.5, 0], ["I", "2d", 0, 0.5, 0.5], ["I", "4e", 0.25, 0.25, 0]]}}, "values": {"formation_energy_eV_per_atom": -1.004, "energy_above_hull_meV_per_atom": 91, "cohesive_energy_eV_per_atom": 2.57, "band_gap_eV": 0.35, "gap_is_direct": false, "least_direct_gap_eV": 0.47, "density_g_per_cm3": 4.31, "volume_Å3_per_atom": 55.58, "magnetic_order": "antiferromagnetic", "kind_of_order_is_decided_in_this_method": true, "net_moment_μB_per_formula_unit": 0.0, "formation_energy_with_spin_orbit_eV_per_atom": -0.971, "band_gap_with_spin_orbit_eV": 0.3, "dimensions_of_bonding": 3, "is_polar": false, "nearest_neighbours_Å": {"Cs–Au": 3.63, "Cs–I": 3.73}, "neighbours": {"Cs1": "3 Au (1 at 3.63 and 2 at 3.74 Å) and 3 I (2 at 3.74 and 1 at 3.84 Å)", "Cs2": "3 I (2 at 3.73 and 1 at 3.80 Å) and 2 Au at 3.74 Å", "Cs3": "3 Au (1 at 3.65 and 2 at 3.73 Å) and 2 I at 3.79 and 3.82 Å", "Cs4": "1 Au at 3.64 Å and 4 I (2 at 3.74, 1 at 3.80 and 1 at 3.83 Å)", "Au1": "6 Cs (2 at 3.63, 2 at 3.64 and 2 at 3.65 Å) [octahedron]", "Au2": "6 Cs (2 at 3.73 and 4 at 3.74 Å) [octahedron]", "I1": "6 Cs (2 at 3.82, 2 at 3.83 and 2 at 3.84 Å) [ICs₆ octahedron]", "I2": "6 Cs (2 at 3.79 and 4 at 3.80 Å) [ICs₆ octahedron, angles 87 to 93°]", "I3": "6 Cs (2 at 3.73 and 4 at 3.74 Å) [ICs₆ octahedron, angles 87 to 93°]"}, "lowest_mixture_of_other_formulas": [{"formula": "CsI", "space_group": "Pm-3m", "share_of_atoms": 0.533, "formation_energy_eV_per_atom": -1.802, "structure_is_from": "the Materials Project"}, {"formula": "Cs5Au4", "space_group": "Pnma", "share_of_atoms": 0.36, "formation_energy_eV_per_atom": -0.295, "structure_is_by_analogy": true}, {"formula": "Cs5Au3", "space_group": "P4/ncc", "share_of_atoms": 0.107, "formation_energy_eV_per_atom": -0.253, "structure_is_from": "Alexandria"}], "energy_above_that_mixture_meV_per_atom": 91}, "notes_on_the_results": {"notes": ["The hull is built from a list of measured and predicted phases of these elements, in the same method. Most of those were relaxed by a learned potential and then loosely by DFT, which in a few left the potential's cell as it was. Unlike the crystal, the competing phases and elements weren't searched for opposed orders of spins that no one atom holds, which could lower some of them.", "Each spin is spread over several atoms or lies between them. The spin density's absolute value adds up to 0.94 μB per formula unit, and the moments within atomic spheres, without their signs, to 0.10. The state that counts as parallel spins has a net moment of 1.00 μB per formula unit.", "Spin–orbit coupling changes the gap by at most a third, and on average narrows the direct gaps by under a third of the least one, so the bands are taken not to be inverted by it. Its band edges weren't searched for again with spin–orbit coupling, so its gap with that may be too wide."], "on_the_method": {"known_error": "On compounds with a large volume per atom in our tests, it missed measured formation enthalpies by 0.06 eV per atom and volumes by 1.7% on average. Its competing phases and elements may have used any of our builds. Put on one zero, their energies agreed within 0.13 meV per atom in nine of ten, but about one magnetic run in fifty ended in another state."}}, "run_times": {"relaxation_and_ground_state": ["The learned potential PET-MAD, first guess at the structure, which DFT may not use (15 atoms): 14 s on 4 vCPUs (Intel Xeon).", "Our DFT code, r²SCAN+rVV10 single point, 13 runs (spin-polarised): from 9 s (15 atoms, 16 k-points, light settings) to 39 s (30 atoms, 8 k-points, light settings) on 16 vCPUs, summing to 3.8 min.", "Our DFT code, r²SCAN+rVV10 single point (15 atoms, 16 k-points, light settings): 20 s on 4 vCPUs (Intel Xeon).", "Our DFT code, r²SCAN+rVV10 relaxation, 6 runs (15 atoms): from 15 s (3×3×3 k-mesh, spin-polarised, 5 steps) to 29 s (5×5×5 k-mesh, 4 steps) on 16 vCPUs, summing to 2.1 min.", "Our DFT code, r²SCAN+rVV10 single point, 25 runs (spin-polarised): from 15 s (15 atoms, 8 k-points, light settings) to 8.2 min (30 atoms, 30 k-points) on 4 vCPUs (Intel Xeon), summing to 43 min.", "Our DFT code, r²SCAN+rVV10 single point, 2 runs (30 atoms, 64 k-points, spin-polarised): 2.3 to 2.4 min each on 16 vCPUs (Intel Xeon).", "Our DFT code, r²SCAN+rVV10 relaxation (30 atoms, 30 k-points, spin-polarised, 2 steps): 64 s on 16 vCPUs (Intel Xeon).", "Our DFT code, r²SCAN+rVV10 single point with band energies, 3 runs (30 atoms, 30 k-points, spin-polarised): from 81 s (bands at 27 k-points) to 7.5 min (bands at 51 k-points) on 16 vCPUs (Intel Xeon), summing to 11 min.", "Our DFT code, r²SCAN+rVV10 single point with band energies (30 atoms, 8 k-points, bands at 11 k-points, spin-polarised): 6.9 min on 4 vCPUs (Intel Xeon).", "Our DFT code, r²SCAN+rVV10+SOC single point with band energies (30 atoms, 8 k-points, bands at 11 k-points): 26 min on 16 vCPUs (Intel Xeon).", "Together these used 17 vCPU-hours."]}}